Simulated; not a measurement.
{"formula": "Ti3SiC2", "space_group": "P6_3/mmc", "property": "surface energy and work function", "of": {"face": "(1 0 -1 2)", "termination": "half a plane of Si2C2, with Ti at 0.29 Å beneath it as cut"}, "method": {"name": "r²SCAN on a slab", "program": "dft", "known_error": "In our r²SCAN tests, work functions were 0.2 eV too low on average and up to 0.7 (37 faces of 16 crystals), and five elements' mean surface energies within 21% of measurement; compounds' are untested."}, "notes": ["The surface stress is rough: in our test on one face of a metal, it went from 0.8 to 1.9 N/m with the mesh and the thickness.", "The cut leaves half of one plane on each side, and a face that ends in a whole plane can have very different values.", "The cut breaks 31.8 Ti–Ti (2.97 to 3.07 Å), 17.7 Ti–C (2.09 to 2.19 Å) and 7.1 Ti–Si (2.70 Å) bonds per nm², for the two new faces together.", "The slab is bare and stoichiometric. A learned potential (PET-OMat) chose its cut and starting positions, from which r²SCAN relaxed it. A reconstruction may have been missed, and no other thickness was tried."], "values": {"surface_energy_J_per_m2": 2.59, "work_function_eV": 4.57, "tensile_surface_stress_averaged_over_directions_N_per_m": 1.0, "outer_atoms_move_out_from_slab_middle_A": {"Si": -0.23, "C": -0.23}}, "measured": ["Measured on Ti3SiC2 (P63/mmc): work function 5.07 eV."], "structure": {"cell": {"a": 3.067, "c": 17.68}, "sites": [["Ti", "2a", 0, 0, 0], ["Ti", "4f", "1/3", "2/3", 0.1349], ["Si", "2b", 0, 0, 0.25], ["C", "4f", "1/3", "2/3", 0.5725]], "relaxed_in": "r²SCAN", "starting_structure": "a measured one from the Crystallography Open Database", "slab": {"atoms": 48, "thickness_A": 10.2, "surface_cell": {"a": 3.07, "b": 18.46, "gamma": 90.0}}}, "ground_state": {"method": "r²SCAN", "program": "dft", "energy_above_hull_meV_per_atom": 0, "magnetic_order": "none"}, "run_times": {"this_property": ["The learned potential PET-OMat, first guess at the structure, which DFT may not use (12 atoms): 8 s on 4 vCPUs (AMD EPYC).", "The learned potential PET-OMat, screening and relaxations of candidate slabs, 4 runs: from 56 s (at most 200 atoms, 1 face) to 3.5 min (at most 112 atoms, 13 faces) on 16 vCPUs (Intel Xeon), summing to 6.8 min.", "r²SCAN relaxation in a fixed cell, 3 runs (cell with vacuum): from 2.7 min (24 atoms, 84 k-points, 5 steps) to 11 min (48 atoms, 36 k-points, 6 steps) on 16 vCPUs (AMD EPYC), summing to 17 min.", "r²SCAN single point, 5 runs: from 21 s (24 atoms, 792 k-points) to 3.2 min (48 atoms, 72 k-points, cell with vacuum) on 16 vCPUs, summing to 5.3 min.", "r²SCAN single point (12 atoms, 1,404 k-points): 2.3 min on 4 vCPUs (Intel Xeon).", "Together these used 8.0 vCPU-hours.", "These runs were for 3 cuts of its faces together."]}}